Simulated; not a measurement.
{"formula": "Sr4RhSn", "space_group": "C2/c", "property": "magnetic moments under pressure", "method": {"name": "r²SCAN, from cells of slightly less and more volume with the shape and atoms relaxed, at 0 K", "program": "dft", "known_error": "In our tests of r²SCAN on three strongly magnetic metals, the net moment's fall with pressure was within 12% of the measured one in two of them, but three times too small in YFe₂, and in 29 crystals whose d ln m/d ln V was 1 or more, another meta-GGA found no magnetic order in half, and typically differed by a factor of two in the rest."}, "notes": ["The values leave out spin–orbit coupling."], "caution": "Some of these results are doubtful; see the notes after them.", "values": {"log_moment_slope_with_log_volume": -0.99, "hydrostatic_bulk_modulus_GPa": 21.8}, "structure": {"cell": {"a": 9.889, "b": 14.674, "c": 6.856, "beta": 119.39}, "sites": [["Sr", "8f", 0.116, 0.1694, 0.0786], ["Sr", "8f", 0.2139, 0.4385, 0.302], ["Rh", "4e", 0, 0.0013, 0.25], ["Sn", "4e", 0, 0.6353, 0.25]], "relaxed_in": "r²SCAN", "starting_structure": "a calculated one from the Alexandria database"}, "ground_state": {"method": "r²SCAN", "program": "dft", "energy_above_hull_meV_per_atom": 54, "magnetic_order": "ferromagnetic", "kind_of_order_is_decided_in_this_method": false}, "notes_on_the_results": {"notes": ["With 2% less and more volume (steps of 0.02 in ln V), and the shape and atoms relaxed, in the same magnetic order, the pressure changes by +0.45 and −0.43 GPa, which is a bulk modulus of 21.8 GPa. Each 1% of volume changes a by 0.38%, b by 0.35% and c by 0.54%, and the angles too.", "The integral of the spin density's size, which is 0.11 μB per atom, changes by +2.15% when squeezed and by −1.83% when stretched, so d ln m/d ln V is −0.99. The net moment changes by +0.021 and −0.018 μB per formula unit.", "Its elastic constants didn't settle whether the structure is mechanically stable, and these results are for it with its symmetry kept.", "The remaining notes are on the crystal's structure and ground state.", "The magnetic order is undecided, since a rougher run with opposed spins, which are slight within the atomic spheres, ended near or below parallel spins and wasn't followed up. DFT often gives a metal weak moments that the real one lacks, so this one's may not be real."]}, "run_times": {"this_property": ["r²SCAN relaxation in a fixed cell, 9 runs (12 atoms, 240 k-points, spin-polarised): from 33 s (2 steps) to 4.4 min (3 steps) on 16 vCPUs, summing to 17 min."]}}